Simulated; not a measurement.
{"material": "amorphous SiO₂/largely crystalline HfO₂ with an oxide layer of 75% Nd and 25% In", "family": "dipole layers between amorphous silica and largely crystalline hafnia", "design": {"dopant": "In", "codopant": "Nd", "share": 75}, "added_cations_1e14_per_cm2": {"In": 1.81, "Nd": 5.44}, "method": "Learned potentials made this structure. NEP89 quenched the two films, and PET-MAD relaxed them, and then, with every mass set to 25 u, melted the middle of the stack at 5000 K, held it at 3200 K for 4.5 ps, cooled it to 1400 K in 9 ps and then to 100 K, and relaxed it. r²SCAN in our DFT code at 500 eV (PAW, Γ point, dipole correction) then relaxed it for up to 12 steps, towards 0.12 eV/Å. Atoms tagged 0 stayed where the potentials put them, and those tagged 2 moved as one body. The undoped stacks' and crystalline oxides' values were calculated beforehand in our DFT code, with the same PAW files. A threshold shift is the vacuum step of a blank, which is the same stack with a layer of HfO₂, less this stack's. The learned potential is poor for open 4f shells, so it melted La in place of Nd, and only the DFT relaxation tells the two apart. There Nd is trivalent, with its 4f electrons held in the core, so their levels are left out of the gap.", "check_against_measurements": "This method missed its check: for six elements, differences between mean shifts were 0.32 V off, where 0.25 was allowed and predicting no change gives 0.44. That supports a large change's direction, and not its size. The other quantities are unchecked. No measured shift was compared for In. No measured shift was compared for Nd.", "limits": "There is no silicon channel, gate metal or fixed charge, and the layer was put at the interface by hand. The potentials have no explicit long-range electrostatics. PET-MAD's energies favour large dipoles more than r²SCAN's do, so it probably exaggerates differences between layers. The slab's free faces can set its gap. The melt's height is fixed by an assumed volume for each oxide, which the added thickness mostly repeats.", "note": "This is one small glass. Its step scatters from glass to glass by 0.6 to 1.2 V, depending on the layer, so only the mean of many is a prediction. A state's shares are as our DFT code divides it among the atoms, and another division would give other shares.", "caution": "Some of these results are doubtful; see the notes after them.", "zero_of_the_shifts": "The blank only adds HfO₂ to HfO₂, which should shift nothing, yet its vacuum step lies 0.26 ± 0.05 V from that of the stack with no layer, for an unknown cause. So the zero of these shifts is unsure by about that much, and those from the blank were mostly more negative than the measured ones.", "threshold_shift_of_all_cells_V": {"mean": -0.506, "standard_error": 0.07, "cells": 128, "mean_from_the_stack_with_no_layer": -0.242}, "r2SCAN": {"vacuum_step_hafnia_less_silica_eV": -1.95, "slab_gap_eV": 3.46, "highest_filled_state_shares": {"Si": 0.02, "O": 0.95, "Hf": 0.0, "Nd": 0.01, "In": 0.01}, "lowest_empty_state_shares": {"Si": 0.0, "O": 0.39, "Hf": 0.61, "Nd": 0.0, "In": 0.0}, "threshold_shift_V": 0.109, "largest_force_left_eV_per_angstrom": 0.109, "dopants": {"In": {"effective_coordination_number": 5.49, "oxygen_bond_angstrom": 2.176, "share_of_its_oxygens_on_Si": 0.58, "share_of_its_oxygens_on_Hf": 0.25}, "Nd": {"effective_coordination_number": 5.6, "oxygen_bond_angstrom": 2.407, "share_of_its_oxygens_on_Si": 0.61, "share_of_its_oxygens_on_Hf": 0.39}}, "Si_O_Si_bridges": 41, "oxygens_on_one_Si": 15, "O_O_bonds": 0}, "structure_from_the_learned_potentials": {"cell_angstrom": [10.5, 10.5, 29.0], "elements": "Si O O O O Si Si O O O Si O Si O O Si Si O Si Si O O O O O O O Si O O Si O O O O O O O Si O Si Si O O Si O Si O O O O Si O O O O Si O O O Si O O Si O O Si O O Si Si Si O O O O Hf O O Hf Hf O O O O O Hf O O O O O Hf O O O Hf O O O O O O Hf O O Hf Hf Hf O O O O O Hf O O Hf Hf Hf O O Hf O O Hf O O O O Hf Hf O O Hf O Hf O Hf Hf O Hf Hf O Nd O O Nd O In O O O O O O In Nd O Nd Nd O Nd O", "tags": "11111010010010001101010101001101001111001001101010010010000111100101101111211121121112111212112221221111212212122111111222222121212211222212222211111111111111111111", "positions_angstrom": [[6.404, 2.479, 12.183], [7.259, 9.073, 12.004], [3.477, 5.581, 12.509], [9.037, 7.775, 13.422], [7.234, 3.592, 16.148], [1.683, 9.349, 5.769], [8.988, 7.265, 9.293], [3.358, 4.165, 8.364], [4.925, 0.256, 5.526], [9.922, 9.417, 11.609], [9.61, 0.079, 5.953], [5.833, 0.377, 7.993], [4.315, 2.017, 11.114], [0.012, 7.313, 8.645], [5.95, 8.423, 5.197], [5.747, 9.278, 8.263], [8.66, 2.484, 9.864], [0.187, 5.666, 12.046], [7.364, 8.308, 6.041], [4.469, 0.48, 13.286], [2.105, 6.207, 7.612], [9.74, 3.699, 10.065], [8.967, 1.576, 5.775], [7.569, 2.861, 11.012], [4.511, 8.769, 7.318], [5.61, 9.068, 9.851], [7.072, 8.589, 7.624], [4.584, 9.181, 5.724], [9.256, 1.026, 10.331], [1.041, 3.298, 11.961], [1.116, 0.447, 8.074], [5.03, 3.369, 11.748], [8.209, 4.13, 6.465], [3.106, 8.949, 5.046], [6.444, 6.544, 14.636], [8.577, 6.793, 10.747], [3.402, 1.325, 12.321], [4.772, 9.602, 12.508], [8.014, 2.541, 6.697], [8.266, 6.064, 8.366], [8.69, 9.216, 12.76], [0.682, 6.831, 7.24], [0.907, 7.991, 6.162], [1.87, 2.786, 14.589], [5.739, 8.855, 11.459], [1.533, 2.036, 8.059], [9.825, 10.023, 10.06], [8.243, 2.182, 8.269], [1.444, 5.004, 9.853], [2.145, 10.183, 7.081], [6.48, 2.259, 6.289], [1.612, 2.342, 16.121], [10.131, 0.107, 7.51], [10.202, 5.732, 6.584], [3.947, 0.239, 14.788], [7.892, 6.78, 5.872], [8.597, 5.654, 6.816], [3.987, 2.076, 7.099], [8.492, 9.428, 5.633], [8.863, 8.952, 9.342], [0.434, 4.434, 10.977], [3.746, 6.29, 9.83], [7.174, 3.493, 13.371], [5.31, 1.259, 6.73], [0.48, 10.253, 5.075], [3.49, 1.985, 9.75], [3.064, 2.584, 8.297], [0.883, 10.298, 9.566], [2.55, 7.845, 11.555], [2.675, 5.5, 8.932], [3.698, 6.732, 11.423], [8.154, 3.586, 14.755], [5.198, 0.268, 18.14], [7.251, 0.198, 16.429], [1.982, 9.233, 22.141], [9.259, 0.481, 18.081], [7.241, 9.462, 18.108], [8.94, 10.422, 13.77], [8.981, 9.233, 22.139], [3.868, 9.2, 18.606], [1.998, 6.347, 19.822], [3.733, 8.906, 23.953], [3.566, 7.728, 19.897], [1.973, 4.938, 18.326], [0.214, 10.485, 20.279], [1.978, 1.26, 21.939], [10.485, 4.21, 18.549], [0.319, 5.278, 20.285], [3.859, 5.248, 20.121], [5.482, 3.981, 22.139], [8.605, 3.184, 19.092], [8.982, 3.984, 22.142], [5.443, 6.626, 19.901], [5.824, 8.484, 19.213], [3.731, 1.214, 23.893], [0.23, 6.466, 23.904], [3.733, 10.345, 22.423], [5.73, 1.199, 11.13], [7.232, 6.464, 23.899], [1.983, 3.984, 22.138], [1.179, 7.655, 18.613], [7.212, 0.561, 20.024], [3.807, 0.07, 20.32], [5.292, 1.485, 19.762], [0.234, 3.655, 23.952], [8.758, 8.528, 18.967], [5.481, 7.76, 23.529], [0.231, 10.347, 22.424], [5.327, 6.743, 16.21], [7.23, 3.655, 23.954], [0.48, 2.481, 19.605], [0.231, 8.908, 23.952], [8.979, 1.261, 21.942], [5.706, 3.006, 18.379], [3.798, 4.158, 18.0], [4.004, 5.132, 16.227], [3.506, 2.544, 19.597], [9.137, 1.406, 19.818], [7.299, 4.441, 18.252], [8.981, 7.761, 23.53], [8.983, 6.512, 21.945], [3.733, 6.464, 23.901], [5.481, 2.509, 23.529], [5.479, 1.26, 21.943], [0.231, 1.214, 23.896], [2.019, 1.221, 19.819], [7.23, 8.906, 23.954], [1.06, 7.049, 14.631], [5.479, 6.508, 21.946], [9.011, 5.359, 17.681], [8.982, 2.509, 23.528], [1.981, 7.762, 23.533], [3.059, 2.502, 16.934], [6.989, 5.281, 20.147], [0.232, 5.099, 22.43], [5.483, 9.231, 22.137], [3.732, 5.098, 22.428], [7.232, 1.213, 23.9], [0.0, 9.229, 18.494], [7.232, 5.096, 22.427], [1.98, 6.512, 21.948], [1.982, 2.509, 23.525], [7.233, 10.347, 22.426], [3.731, 3.655, 23.953], [1.999, 9.125, 15.491], [4.024, 8.23, 16.813], [8.889, 5.009, 14.494], [1.86, 4.947, 13.853], [5.294, 7.28, 11.664], [9.25, 0.525, 15.849], [5.814, 1.458, 13.537], [0.513, 3.262, 16.873], [9.184, 2.342, 14.759], [10.173, 9.042, 16.482], [5.601, 5.709, 18.029], [2.088, 10.277, 18.344], [0.791, 7.769, 12.602], [5.529, 1.635, 16.06], [6.994, 7.874, 16.879], [7.51, 5.937, 12.56], [8.997, 7.001, 15.764], [1.343, 9.681, 13.473], [0.648, 1.3, 13.112], [0.946, 0.853, 15.876]]}, "structure_after_r2SCAN": {"cell_angstrom": [10.5, 10.5, 29.0], "elements": "Si O O O O Si Si O O O Si O Si O O Si Si O Si Si O O O O O O O Si O O Si O O O O O O O Si O Si Si O O Si O Si O O O O Si O O O O Si O O O Si O O Si O O Si O O Si Si Si O O O O Hf O O Hf Hf O O O O O Hf O O O O O Hf O O O Hf O O O O O O Hf O O Hf Hf Hf O O O O O Hf O O Hf Hf Hf O O Hf O O Hf O O O O Hf Hf O O Hf O Hf O Hf Hf O Hf Hf O Nd O O Nd O In O O O O O O In Nd O Nd Nd O Nd O", "tags": "11111010010010001101010101001101001111001001101010010010000111100101101111211121121112111212112221221111212212122111111222222121212211222212222211111111111111111111", "positions_angstrom": [[6.42, 2.316, 12.08], [7.352, 8.983, 11.934], [3.591, 5.433, 12.413], [9.098, 7.591, 13.371], [7.425, 3.218, 15.918], [1.683, 9.349, 5.769], [8.997, 7.25, 9.28], [3.358, 4.165, 8.364], [4.925, 0.256, 5.526], [10.009, 9.227, 11.502], [9.61, 0.079, 5.953], [5.833, 0.377, 7.993], [4.328, 1.855, 11.06], [0.012, 7.313, 8.645], [5.95, 8.423, 5.197], [5.747, 9.278, 8.263], [8.667, 2.406, 9.84], [0.252, 5.473, 12.053], [7.364, 8.308, 6.041], [4.53, 0.257, 13.197], [2.105, 6.207, 7.612], [9.761, 3.6, 10.076], [8.967, 1.576, 5.775], [7.507, 2.819, 10.883], [4.511, 8.769, 7.318], [5.634, 8.995, 9.832], [7.072, 8.589, 7.624], [4.584, 9.181, 5.724], [9.241, 0.943, 10.346], [1.182, 3.133, 11.824], [1.116, 0.447, 8.074], [5.013, 3.184, 11.753], [8.209, 4.13, 6.465], [3.106, 8.949, 5.046], [6.324, 6.19, 14.206], [8.685, 6.764, 10.745], [3.441, 1.054, 12.219], [4.875, 9.374, 12.472], [8.014, 2.541, 6.697], [8.266, 6.064, 8.366], [8.794, 9.019, 12.66], [0.682, 6.831, 7.24], [0.907, 7.991, 6.162], [2.164, 2.512, 14.313], [5.854, 8.681, 11.403], [1.533, 2.036, 8.059], [9.835, 9.954, 10.022], [8.243, 2.182, 8.269], [1.431, 5.0, 9.825], [2.145, 10.183, 7.081], [6.48, 2.259, 6.289], [1.884, 2.044, 15.823], [10.131, 0.107, 7.51], [10.202, 5.732, 6.584], [4.04, 0.004, 14.706], [7.892, 6.78, 5.872], [8.597, 5.654, 6.816], [3.987, 2.076, 7.099], [8.492, 9.428, 5.633], [8.835, 8.93, 9.293], [0.498, 4.29, 10.927], [3.823, 6.232, 9.764], [7.289, 3.244, 13.234], [5.31, 1.259, 6.73], [0.48, 10.253, 5.075], [3.482, 1.922, 9.72], [3.064, 2.584, 8.297], [0.892, 10.279, 9.556], [2.692, 7.721, 11.515], [2.675, 5.5, 8.932], [3.836, 6.609, 11.364], [8.334, 3.324, 14.534], [5.419, -0.129, 17.798], [7.466, -0.099, 16.138], [2.229, 8.816, 21.786], [9.491, 0.12, 17.771], [7.453, 9.044, 17.696], [9.113, 10.279, 13.586], [9.227, 8.816, 21.784], [4.091, 8.803, 18.251], [2.226, 5.957, 19.478], [3.979, 8.49, 23.598], [3.808, 7.309, 19.521], [2.204, 4.56, 18.023], [0.454, 10.094, 19.942], [2.224, 0.843, 21.584], [10.71, 3.83, 18.233], [0.559, 4.876, 19.965], [4.111, 4.844, 19.78], [5.728, 3.564, 21.784], [8.841, 2.808, 18.768], [9.229, 3.568, 21.788], [5.688, 6.228, 19.55], [6.045, 8.074, 18.822], [3.978, 0.797, 23.539], [0.477, 6.049, 23.549], [3.98, 9.929, 22.068], [5.76, 1.062, 11.019], [7.478, 6.048, 23.544], [2.229, 3.568, 21.783], [1.358, 7.26, 18.312], [7.449, 0.158, 19.706], [4.036, -0.35, 19.971], [5.537, 1.067, 19.424], [0.481, 3.238, 23.598], [8.97, 8.126, 18.577], [5.728, 7.343, 23.174], [0.477, 9.931, 22.069], [5.476, 6.396, 15.875], [7.477, 3.238, 23.6], [0.723, 2.079, 19.239], [0.477, 8.491, 23.598], [9.226, 0.844, 21.588], [5.934, 2.607, 18.072], [4.042, 3.796, 17.732], [4.165, 4.777, 15.98], [3.754, 2.138, 19.321], [9.363, 1.039, 19.486], [7.545, 4.072, 17.921], [9.227, 7.344, 23.175], [9.229, 6.095, 21.59], [3.979, 6.048, 23.546], [5.727, 2.092, 23.174], [5.726, 0.843, 21.588], [0.478, 0.798, 23.541], [2.266, 0.831, 19.456], [7.476, 8.489, 23.599], [1.192, 6.758, 14.513], [5.726, 6.091, 21.591], [9.251, 4.998, 17.365], [9.228, 2.092, 23.174], [2.227, 7.345, 23.178], [3.294, 2.135, 16.693], [7.229, 4.885, 19.831], [0.478, 4.683, 22.075], [5.729, 8.814, 21.782], [3.979, 4.681, 22.073], [7.479, 0.797, 23.545], [0.221, 8.858, 18.202], [7.479, 4.68, 22.072], [2.227, 6.095, 21.593], [2.228, 2.093, 23.17], [7.479, 9.931, 22.071], [3.978, 3.239, 23.598], [2.179, 8.892, 15.283], [4.17, 7.891, 16.443], [8.967, 4.798, 14.31], [1.989, 4.685, 13.663], [5.45, 7.098, 11.553], [9.46, 0.3, 15.599], [5.861, 1.259, 13.432], [0.773, 2.98, 16.537], [9.45, 2.16, 14.507], [10.451, 8.762, 16.202], [5.863, 5.329, 17.694], [2.32, 9.886, 17.97], [0.89, 7.564, 12.468], [5.724, 1.313, 15.859], [7.248, 7.502, 16.45], [7.661, 5.683, 12.445], [9.434, 6.7, 15.585], [1.469, 9.441, 13.3], [0.814, 1.076, 12.958], [1.153, 0.592, 15.572]]}, "notes_on_the_results": {"known_limit": "Where our DFT code holds a lanthanide's 4f shell in the core, it uses pslibrary's PAW files with an added f projector. That projector was set by agreement with VASP, so a repeat in VASP isn't wholly independent. "}, "run_times": ["melt and quench of 2 cells with the learned potential PET-MAD, 64 runs (164 atoms): 2,383 to 6,488 s each on 4 vCPUs (AMD EPYC, Intel Xeon).", "r²SCAN relaxation in our DFT code, 128 runs (164 atoms): 178 to 1,226 s each on 16 vCPUs (AMD EPYC, Intel Xeon).", "HSE06 single point in our DFT code, 4 runs (164 atoms): 500 to 1,017 s each on 16 vCPUs (AMD EPYC, Intel Xeon)."]}